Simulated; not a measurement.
{"formula": "TiPtSi", "space_group": "Pnma", "property": "Seebeck coefficient against doping and temperature", "of": {"carriers": "electrons"}, "method": {"name": "Boltzmann equation at a constant relaxation time, on HSE06's bands with spin–orbit coupling, as our own script fitted them to its levels and r²SCAN's", "program": "The DFT code and BoltzTraP2 26.3.1", "known_error": "In our tests on five undoped semimetals at 300 K, it had the wrong sign in two, and missed the measured coefficients by 8 to 79 μV/K, while it gave another, Fe₂VAl, a false gap of about 1 eV. In later tests with the DFT code on ScAs and WSi₂, whose bands overlap by over 1 eV, it had the right signs, and missed their small coefficients by up to 7 μV/K. Our only test on a doped crystal whose bands overlap by over 0.1 eV in r²SCAN was Cu₃SbSe₄, which is really a semiconductor, and there it missed measured coefficients by up to 370 μV/K."}, "notes": ["BoltzTraP2 interpolated the bands from 694 k-points that symmetry leaves distinct, and misses further points near the edges by about 1 meV.", "Each mass is that of one parabolic band with as many electrons and the same conductivity or Seebeck coefficient. Those are of the electrons alone, and count the undoped crystal's own among them.", "The values without an axis are for grains of all orientations side by side.", "While one sign of carrier conducts, the coefficient depends on how the relaxation time changes with energy, and not on its length. The second set of values has scattering in proportion to the density of states, which in doped crystals missed measurements by more, nearly always falling short, and sometimes had the wrong sign. Among undoped semimetals it had the measured sign in CoSi, NbP, NbAs, TaAs and ScAs, but on r²SCAN's bands not in Fe₂VAl.", "Doping only moves the Fermi level in the static crystal's bands, which is crude at 10²¹ per cm³. Phonon drag and polarons are left out, and whether the crystal can be so doped or so heated isn't calculated."], "caution": "Some of these results are doubtful; see the notes after them.", "structure": {"cell": {"a": 6.352, "b": 3.792, "c": 7.346}, "sites": [["Ti", "4c", 0.0267, 0.25, 0.1739], ["Pt", "4c", 0.1478, 0.25, 0.5657], ["Si", "4c", 0.258, 0.25, 0.8763]], "relaxed_in": "r²SCAN", "starting_structure": "a calculated one from the Materials Project"}, "values": {"net_doping_per_cm3": [1e+18, 1e+19, 1e+20, 1e+21], "seebeck_coefficient_microvolt_per_K": {"300 K": [24, 21, -4, -21], "600 K": [11, 10, -5, -41], "900 K": [4, 3, -5, -47]}, "seebeck_coefficient_with_scattering_by_density_of_states_microvolt_per_K": {"300 K": [-41, -41, -41, 7], "600 K": [-45, -45, -42, 4], "900 K": [-39, -39, -36, -2]}, "seebeck_coefficient_by_axis_microvolt_per_K": {"a": {"300 K": [45, 43, 17, -21], "600 K": [41, 40, 24, -42], "900 K": [32, 31, 22, -45]}, "b": {"300 K": [7, 5, -18, -24], "600 K": [-8, -10, -24, -46], "900 K": [-10, -10, -18, -51]}, "c": {"300 K": [29, 27, -1, -16], "600 K": [14, 13, -1, -34], "900 K": [1, 0, -6, -40]}}, "conductivity_over_relaxation_time_1e18_per_ohm_m_s": {"300 K": [18, 18, 18, 45], "600 K": [25, 25, 25, 42], "900 K": [32, 32, 32, 41]}, "conductivity_over_relaxation_time_by_axis_1e18_per_ohm_m_s": {"a": {"300 K": [14, 14, 13, 28], "600 K": [19, 18, 18, 26], "900 K": [23, 23, 23, 27]}, "b": {"300 K": [23, 23, 24, 67], "600 K": [33, 33, 34, 62], "900 K": [43, 43, 44, 59]}, "c": {"300 K": [18, 18, 18, 41], "600 K": [25, 25, 25, 39], "900 K": [30, 30, 31, 37]}}, "undoped_seebeck_coefficient_microvolt_per_K": {"300 K": 24, "600 K": 11, "900 K": 4}, "undoped_seebeck_coefficient_with_scattering_by_density_of_states_microvolt_per_K": {"300 K": -41, "600 K": -45, "900 K": -39}, "undoped_seebeck_coefficient_by_axis_microvolt_per_K": {"a": {"300 K": 45, "600 K": 42, "900 K": 32}, "b": {"300 K": 7, "600 K": -8, "900 K": -10}, "c": {"300 K": 30, "600 K": 14, "900 K": 1}}, "undoped_conductivity_over_relaxation_time_1e18_per_ohm_m_s": {"300 K": 18, "600 K": 25, "900 K": 32}, "undoped_conductivity_over_relaxation_time_by_axis_1e18_per_ohm_m_s": {"a": {"300 K": 14, "600 K": 19, "900 K": 23}, "b": {"300 K": 23, "600 K": 33, "900 K": 43}, "c": {"300 K": 18, "600 K": 25, "900 K": 30}}, "undoped_carriers_of_each_sign_per_cm3": {"300 K": 1.1e+20, "600 K": 2.2e+20, "900 K": 3.9e+20}, "fermi_level_above_the_conduction_band_bottom_eV": {"300 K": [0.1, 0.11, 0.13, 0.32], "600 K": [0.13, 0.13, 0.14, 0.3], "900 K": [0.15, 0.15, 0.16, 0.29]}, "conductivity_mass_in_electron_masses": {"300 K": [0.31, 0.32, 0.34, 0.62], "600 K": [0.42, 0.42, 0.43, 0.68], "900 K": [0.56, 0.56, 0.57, 0.79]}, "seebeck_mass_in_electron_masses": {"300 K": [0.79, 0.8, 0.83, 0.71], "600 K": [0.87, 0.87, 0.87, 0.8], "900 K": [0.9, 0.9, 0.9, 0.89]}, "highest_power_factor_over_relaxation_time_1e10_W_per_m_K2_s": {"300 K": 5.2, "600 K": 8.1, "900 K": 8.9}, "doping_at_that_power_factor_per_cm3": {"300 K": 5e+20, "600 K": 7e+20, "900 K": 1e+21}, "seebeck_coefficient_at_that_power_factor_microvolt_per_K": {"300 K": -42, "600 K": -47, "900 K": -47}, "overlap_of_these_bands_eV": 0.16}, "ground_state": {"method": "r²SCAN", "program": "dft", "energy_above_hull_meV_per_atom": 0, "magnetic_order": "none"}, "notes_on_the_results": {"notes": ["The bands are r²SCAN's, corrected by a fit to HSE06's own levels at 54 k-points. Near the edges the fit misses a point that is left out of it by about 16 meV, on average.", "The bands have an overlap of 0.16 eV, against an overlap of 0.15 eV in r²SCAN with spin–orbit coupling. A narrow gap or an overlap can change much with the method, and these results with it.", "Within 0.3 eV of their bottom, the conduction bands have minima at a point near k = (0.33, 0, 0.38) (4 valleys). Here k is in the reciprocal axes of the conventional cell. Near the valence band's top the fit misses one of HSE06's own levels by 56 meV. Valleys with a barrier of under 15 meV between them count as one.", "If the real crystal has a gap, even HSE06 may leave it too narrow or closed, since the structure was relaxed without one, which can move the bonds that set it.", "The undoped crystal's own electrons and holes change the coefficient by 10 μV/K or more up to 10²⁰ per cm³ at 300 K, up to 10²⁰ at 600 K and up to 10²¹ at 900 K, and the second set's often at heavier doping and lower temperature too. Those values, of which some even have their sign reversed, hang on the overlap, and on giving electrons and holes the same relaxation time.", "The undoped values hang on the overlap, and the coefficient above all on the assumption that electrons and holes have the same relaxation time. At 300, 600 and 900 K the two sets disagree even in its sign, so the bands alone don't settle it.", "The highest power factor is sought among the dopings of 10¹⁷ to 10²¹ per cm³ that give the coefficient the carriers' own sign, and leave the Fermi level within 0.5 eV of the overlap. At 900 K it is still rising at one of those limits. At 300, 600 and 900 K its coefficient is under 100 μV/K in size, so the carriers' own conduction of heat would leave a poor thermoelectric.", "The remaining notes are on the crystal's structure and ground state.", "The ground state's bands, in r²SCAN, touch or overlap only slightly, and that functional can close a real gap."]}, "run_times": {"this_property": ["r²SCAN+SOC single point with band energies, 13 runs (12 atoms, 320 k-points): from 25 s (bands at 4 k-points) to 75 s (bands at 52 k-points) on 16 vCPUs, summing to 8.0 min.", "Gaussian-process model of a hybrid's correction to the bands, 4 runs: 3 to 5 s each on 4 vCPUs (Intel Xeon), summing to 16 s.", "HSE06+SOC single point with band energies, 4 runs (12 atoms, 45 k-points, light settings): from 8.1 min (bands at 9 k-points) to 12 min (bands at 12 k-points) on 16 vCPUs (AMD EPYC), summing to 39 min.", "BoltzTraP2, band interpolation and Boltzmann transport (12 atoms, 11 bands, 694 irreducible k-points): 22 s on 4 vCPUs (Intel Xeon).", "BoltzTraP2, band interpolation and search for valleys (12 atoms, 11 bands, 694 irreducible k-points): 18 s on 4 vCPUs (Intel Xeon).", "Together these used 13 vCPU-hours."]}}